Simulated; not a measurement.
{"formula": "Cu2P2O7", "space_group": "C2/c", "property": "orbital make-up of the electronic states", "method": {"name": "r²SCAN, with Löwdin's projections of the states", "program": "our DFT code", "known_error": "In our tests on 61 crystals, our DFT code and VASP agreed within 0.05 eV on a centre and 1 point on a share nine times in ten, but another choice of orbitals often changes a share by 10 to 60% of itself, and typically moves a centre by 0.1 eV, or by 0.3 for an early metal's d and 0.7 for a metal's p."}, "notes": ["Our DFT code projects the states on free atoms' orbitals, made orthogonal by Löwdin's method, and our own script averages over energy, so counts and shares are approximate.", "A shell's centre is the mean energy of the middle 80% of its filled states, over all its element's atoms, and its marks are the means around their 10% and 90% points. Its count includes its share of the bonds, so a formally empty shell has one too.", "Energies are from the valence-band top, and states are counted down to −12 eV. A shell may have gaps between its marks, so its centre is a mean and needn't be a level. Weight in a distant band can pull a mark far out, and the centre too.", "The shares of the highest filled and the lowest empty state are means over any states that are degenerate with them. Those within 0.3 eV can differ, since a flatter band nearby can outweigh that state.", "The rest of the states lies in shells that aren't named, such as most elements' outer s, or in no orbital, as between the atoms. Most metals' empty p shells aren't projected on, so their neighbours' counts and shares take in part of that weight.", "The remaining notes are on the crystal's structure and ground state.", "r²SCAN can choose the wrong magnetic order, or give one to a crystal that really has none."], "caution": "Some of these results are doubtful; see the notes after them.", "values": {"filled_shells": {"Cu 3d": {"electrons_per_atom": 9.2, "centre_eV": -1.8, "lower_mark_eV": -4.6, "upper_mark_eV": -0.4}, "P 3p": {"electrons_per_atom": 1.1, "centre_eV": -6.3, "lower_mark_eV": -10.2, "upper_mark_eV": -2.5}, "O 2p": {"electrons_per_atom": 5.1, "centre_eV": -3.92, "lower_mark_eV": -7.8, "upper_mark_eV": -1.0}}, "shares_within_0.3_eV_of_the_valence_band_top_percent": {"Cu 3d": 65, "O 2p": 30, "P 3p": 1, "the rest": 4}, "shares_within_0.3_eV_of_the_conduction_band_bottom_percent": {"Cu 3d": 68, "O 2p": 25, "P 3p": 1, "the rest": 6}, "shares_of_the_highest_filled_state_percent": {"Cu 3d": 61, "O 2p": 35, "P 3p": 1, "the rest": 4}, "shares_of_the_lowest_empty_state_percent": {"Cu 3d": 70, "O 2p": 22, "P 3p": 1, "the rest": 7}}, "structure": {"cell": {"a": 7.037, "b": 8.11, "c": 9.226, "beta": 110.74}, "sites": [["Cu", "8f", 0.0247, 0.1867, 0.4913], ["P", "8f", 0.1924, 0.4883, 0.7068], ["O", "4e", 0, 0.5606, 0.25], ["O", "8f", 0.1279, 0.0009, 0.1369], ["O", "8f", 0.1633, 0.3515, 0.1206], ["O", "8f", 0.2233, 0.3427, 0.6138]], "relaxed_in": "r²SCAN", "starting_structure": "a measured one from the Crystallography Open Database"}, "ground_state": {"method": "r²SCAN", "program": "our DFT code", "energy_above_hull_meV_per_atom": 0, "magnetic_order": "antiferromagnetic"}, "notes_on_the_results": {"notes": ["What a shell has below the lowest energy that is counted, as in the 2s bands of N, O and F, is left out, so its count can be short. That limit may run through a band here, so the marks and centres of P 3p may depend on it.", "The remaining notes are on the crystal's structure and ground state.", "Without a U, the gap in r²SCAN of a compound with moments on an open d shell can be several times too narrow."]}, "run_times": {"this_property": ["Our DFT code, r²SCAN single point with density of states (44 atoms, 36 k-points, 441-point k-mesh for the density of states, spin-polarised): 85 s on 16 vCPUs (AMD EPYC)."]}}